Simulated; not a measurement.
{"formula": "ZrTiInN", "space_group": "P-3m1", "property": "optical response and colour of a metal", "method": {"name": "r²SCAN", "program": "dft", "known_error": "In our tests on 21 metals, its reflectance near 633 nm missed the measured one by 4 percentage points in the median, but by 19 to 28 in copper, TiN and AuAl₂, and in an earlier test by 38 in VN."}, "notes": ["The spectrum is that of independent particles, without local fields or spin–orbit coupling. The free electrons' damping isn't calculated, but taken as 0.1 eV. The transitions between bands are smeared by 0.1 eV, and their lifetimes, which would smooth peaks and dips, are left out.", "A reflectance is a flat surface's at normal incidence, and the colour is that of its mirror reflection in daylight. They and ε are means over polarisations. The film is free-standing and has that mean ε, and the sunlight is AM1.5G. The sphere is far smaller than the wavelength, and a value for a range is a mean over photon energy.", "The lowest plasmon is taken as the first energy at which ε₁ rises through zero with an ε₂ under 2, or under 5 if that zero is sharp. The strongest peak of energy loss can lie far higher. Over 8 eV ε₁ often grazes zero, so the plasmon can be many eV wide, and another zero could have counted. Its energy hasn't been tested against measurement."], "structure": {"cell": {"a": 3.194, "c": 14.449}, "sites": [["Zr", "2d", "1/3", "2/3", 0.0893], ["Ti", "2d", "1/3", "2/3", 0.4277], ["In", "2d", "1/3", "2/3", 0.736], ["N", "1a", 0, 0, 0], ["N", "1b", 0, 0, 0.5]], "relaxed_in": "r²SCAN", "starting_structure": "a calculated one, made by putting other elements into a structure from the Materials Project or the Crystallography Open Database and relaxing it with the learned potential PET-OMat"}, "values": {"unscreened_plasma_energy_of_free_electrons_eV": 2.95, "least_unscreened_plasma_energy_over_polarisations_eV": 2.17, "polarisation_of_plasmon_and_onset": "across c", "lowest_plasmon_eV": 14.25, "interband_onset_eV": null, "reflectance_percent": {"450 nm": 52, "550 nm": 55, "633 nm": 55, "650 nm": 56}, "permittivity_at_633_nm": {"ε1": 0.76, "ε2": 22}, "interband_ε2": {"0.5 eV": 43, "0.75 eV": 37, "1 eV": 30, "1.25 eV": 30, "1.5 eV": 29, "2 eV": 21, "3 eV": 13, "5 eV": 11}, "colour_CIELAB": {"L*": 79, "a*": -2, "b*": 3, "C*": 3}, "sunlight_absorbed_by_an_opaque_piece_percent": 44, "daylight_through_a_10_nm_film_percent": 21, "width_of_hyperbolic_range_eV": 0.0, "absorption_of_a_small_sphere_in_water_um2_per_um3": {"400 to 700 nm": 15, "700 to 1350 nm": 4.3}, "mean_interband_ε2_from_800_to_2500_nm": 32}, "ground_state": {"method": "r²SCAN", "program": "dft", "energy_above_hull_meV_per_atom": 27, "magnetic_order": "none"}, "notes_on_the_results": {"notes": ["The free electrons' plasma energy is 2.95 eV (3.3 across c and 2.2 along c). The plasmon is given for light polarised across c, where the crystal conducts best. That polarisation's ε₁ first rises through zero at 0.64 eV, but with an ε₂ of 39 that is too damped to count as a plasmon. The lowest zero that is sharp, or has little loss, is the plasmon at 14.25 eV.", "Up to 8 eV, the mean ε₂ of the transitions between bands has a local peak of 13 at 4.6 eV. For light polarised across c, the ε₂ of the transitions between bands is already over 1 at 0.3 eV, the lowest energy that is looked at, so no onset is given. A clear window, in which it stays under 1 just above the plasmon, is looked for only where the plasmon lies under 5 eV.", "At 633 nm, by axis, ε is −1.4 + 23i across c and 5.1 + 20i along c. Depending on the polarisation, it reflects 57% across c and 50% along c, a contrast of 7 points.", "The absorption of a small sphere of it in water has no strong, clear peak between 0.5 and 5 eV, but rises to 48 μm² per μm³ by 5 eV. The sphere's plasmon needs ε₁ near −3.5 and a small ε₂.", "From 2.50 eV to 3.35 eV, ε₁ is negative for one polarisation and positive for another, and that is the widest of several such stretches. But to count as hyperbolic it has to be larger in size than ε₂ in both, and no such range is 0.05 eV wide. Within that stretch it comes nearest at 2.84 eV, where ε is −3.9 + 15i across c and 1.7 + 14i along c."]}, "run_times": {"this_property": ["r²SCAN single point with independent-particle optics (8 atoms, 576 k-points, 102 bands, k·p interpolation between the k-points): 64 s on 4 vCPUs (AMD EPYC)."]}}